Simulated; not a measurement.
{"formula": "MgZn2S3", "space_group": "Imm2", "property": "dielectric response", "method": {"name": "r²SCAN perturbation theory, at 0 K", "program": "dft", "known_error": "In our tests against measurements, in r²SCAN, electronic permittivities of main-group and closed-shell compounds were typically 4% too high (65 crystals), and static ones under 20 were 4% off (85, mostly measured at room temperature)."}, "notes": ["The indices and the reflectance, at normal incidence, hold well below the gap and above the vibrations, and the polarisability is by Clausius and Mossotti's relation. A single permittivity is a mean over directions, and the single index and the reflectance follow from the mean electronic permittivity. The principal indices are listed lowest first, and the birefringence is their spread.", "Tensors have x along a and y in the plane of a and b, and a Born tensor is that of the atom at its site's listed position, with a row for each direction of the field. An element's sites are numbered in the structure's order.", "The listed frequencies are harmonic, at Γ and transverse, with each degenerate set given once. Stability away from Γ wasn't calculated.", "The static permittivity is for a cell that keeps its shape, so it leaves out any part from a piezoelectric strain.", "The remaining notes are on the crystal's structure and ground state.", "The gap in r²SCAN is typically 20 to 30% too narrow, by our tests."], "caution": "Some of these results are doubtful; see the notes after them.", "values": {"static_permittivity": 7.75, "electronic_permittivity": 4.8, "ionic_permittivity": 2.95, "refractive_index": 2.19, "principal_refractive_indices": [2.183, 2.188, 2.202], "birefringence": 0.019, "reflectance_below_the_gap": 0.139, "electronic_polarisability_Å3_per_formula_unit": 16.5, "static_permittivity_tensor": [[7.88, 0, 0], [0, 7.71, 0], [0, 0, 7.66]], "electronic_permittivity_tensor": [[4.85, 0, 0], [0, 4.79, 0], [0, 0, 4.76]], "born_charges_e": [{"site": "Mg", "mean": 1.94, "tensor": [[1.81, 0, 0], [0, 1.94, 0], [0, 0, 2.08]]}, {"site": "Zn", "mean": 1.97, "tensor": [[2.05, 0, 0], [0, 1.97, 0.14], [0, -0.14, 1.9]]}, {"site": "S1", "mean": -1.95, "tensor": [[-1.74, 0, 0], [0, -2.13, 0], [0, 0, -1.98]]}, {"site": "S2", "mean": -1.97, "tensor": [[-2.08, 0, 0], [0, -1.88, 0.07], [0, 0.04, -1.94]]}], "infrared_active_frequencies_cm-1": [104, 131, 136, 213, 219, 267, 285, 293, 300, 314, 348, 353, 363], "permittivity_that_each_adds": [0.02, 0.02, 0.03, 0.09, 0.16, 0.76, 0.1, 0.66, 0.5, 0.03, 0.18, 0.23, 0.19], "other_optical_frequencies_cm-1": [88, 287], "highest_polar_longitudinal_frequency_cm-1": 404}, "structure": {"cell": {"a": 3.869, "b": 11.63, "c": 5.489}, "sites": [["Mg", "2a", 0, 0, 0], ["Zn", "4d", 0, 0.3315, 0.001], ["S", "2b", 0, 0.5, 0.2335], ["S", "4d", 0, 0.1716, 0.2585]], "relaxed_in": "r²SCAN", "starting_structure": "a calculated one from the Alexandria database"}, "ground_state": {"method": "r²SCAN", "program": "dft", "energy_above_hull_meV_per_atom": 21, "magnetic_order": "none"}, "notes_on_the_results": {"notes": ["The k-mesh may be coarse for the vibrations. It wasn't refined further, since a small error in their forces would change the static permittivity by under 4%.", "Of the 2.95 that the ions add to the mean permittivity, 0.76 comes from the vibration at 267 cm⁻¹ (kinetic energy 71% S and 28% Zn), 0.66 from that at 293 cm⁻¹ (72% S, 16% Zn and 11% Mg) and 0.50 from that at 300 cm⁻¹ (70% S, 16% Mg and 14% Zn). The lowest vibration that adds 0.1 or more is at 219 cm⁻¹ (50% Zn, 30% S and 20% Mg), and adds 0.16. The polar vibrations' mean frequency, weighted by what each adds and taken over inverse squares, is 286 cm⁻¹. That leaves out those under 213 cm⁻¹, which together add only 0.06.", "The lowest optical vibration's kinetic energy is 82% Zn and 18% S, and the highest one's 52% S and 47% Mg."]}, "run_times": {"this_property": ["r²SCAN DFPT Γ-point phonons, permittivity and Born charges with their ground state (6 atoms, 72 k-points, 72-point k-mesh for the density and further k-points of its own for the field's response): 30 s on 4 vCPUs (AMD EPYC)."]}}